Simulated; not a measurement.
{"formula": "PdPb2", "space_group": "I4/mcm", "property": "sound speeds, the Debye temperature, and rough estimates of the thermal conductivity", "method": {"name": "Christoffel's equation for sound, starting from the crystal as relaxed in BLYP", "program": "dft", "run_in": "BLYP", "by_quantity": ["Debye temperature, longitudinal speed of sound, transverse speed of sound: BLYP, from the elastic constants"], "in_general": "The elastic constants, from strained cells in the ground state's own method, give the speeds and the Debye temperature. Cahill's model gives the conductivity of a glass, and Slack's formula a rough one for the crystal, with no scattering calculated and the anharmonicity guessed from Poisson's ratio. In our test on 51 measured crystals, with r²SCAN's elastic constants, Slack's was typically off by a factor of 2.6, either way. The ground state's own program gives the stresses. Our own scripts fit the elastic constants to them, and apply the published formulas."}, "structure": {"cell": {"a": 7.183, "c": 6.155}, "sites": [["Pd", "4a", 0, 0, 0.25], ["Pb", "8h", 0.1637, 0.6637, 0]], "relaxed_in": "BLYP", "starting_structure": "a measured one from the Crystallography Open Database"}, "values": {"longitudinal_sound_speed_of_a_polycrystal_in_km/s": 2.39, "shear_sound_speed_of_a_polycrystal_in_km/s": 0.88, "Debye_mean_of_the_sound_speeds_in_km/s": 0.98, "highest_sound_speed_in_any_direction_in_km/s": 2.6, "lowest_sound_speed_in_any_direction_in_km/s": 0.62, "acoustic_impedance_of_a_polycrystal_in_MRayl": 26.0, "Debye_temperature_from_the_elastic_constants_in_K": 98, "least_lattice_thermal_conductivity_at_300_K_by_Cahill's_model_in_W/(m_K)": 0.26, "lattice_thermal_conductivity_at_300_K_by_Slack's_formula_in_W/(m_K)": null}, "notes_on_the_results": {"notes": ["Sound, from the elastic constants by the DFT code's BLYP: in a polycrystal 2.39 km/s lengthwise and 0.88 in shear, from a bulk modulus of 50.9 GPa, a shear modulus of 8.4 GPa and a density of 10.90 g/cm³. Its acoustic impedance is 26.0 MRayl.", "The three waves' speeds in km/s are 2.60, 1.04 and 0.62 along a; 2.42, 0.62 and 0.62 along c. Over all directions they range from 0.62 to 2.60.", "Debye temperature: 98 K, from a mean speed of 0.98 km/s, which is over the single crystal's directions and weights the slowest waves most.", "Cahill's model gives 0.26 W/(m K) at 300 K for the conductivity that its lattice would have as a glass, which is roughly the least that it could have.", "In BLYP it is a metal, whose electrons carry and scatter heat, so Slack's estimate is left out."]}, "run_times": {"this_calculation": ["BLYP relaxation in a fixed cell for the elastic constants, 4 runs (6 atoms, 12×12×12 k-mesh): from 14 s (3 steps) to 58 s (5 steps) on 16 vCPUs (AMD EPYC), summing to 1.9 min."]}}